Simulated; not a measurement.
{"capacitor": "A film of polar (Pca2₁) ZrO₂ (111), 6 cation planes thick, at the polar bulk's lattice, between N-ended MoN(0001) electrodes", "model": "It's a periodic stack at 0 K, which starts as one domain with abrupt, coherent interfaces, though the search may move their outermost anions. One slab of the electrode joins the film's top to the next image's bottom, which shorts the capacitor. The cell's area is 45.7 Å², each plane has 4 of the film's cations, and the electrodes are strained onto it. Unless a change is named, the film starts stoichiometric, with each face ending in a whole plane of O, one for each outermost cation. Its polar axis is at about 55° to its normal. Polarisation is counted from the cubic fluorite's, with every O kept between its two planes of cations.", "method": "Plane-wave PAW DFT in VASP 6.6.1 at 520 eV, with 4 irreducible k-points, Gaussian smearing of 0.15 eV and no spin. For each face the learned potential PET-MAD proposed structures, from a basin-hopping search of the registry and the outermost atoms' places, at one orientation of the electrode. Where it found several low ones, they were ranked by three DFT steps each, in a film of 4 cation planes whose middle was held as in the bulk. The whole stack's atoms and its third cell vector were then relaxed in r²SCAN+rVV10, with PET-MAD proposing the steps. Every other method is a single point on that structure. A barrier is the distance from the Fermi level to the film's band edge, extrapolated to its outermost cations along the straight line of the electrostatic potential at its middle's atoms, whose slope is the field. In a polar (001) fluorite that line is fitted with a tail from each face, which falls to 31% a plane, so its field is the one that the middle would have without the faces' distortions. r²SCAN+rVV10's edges are those of a crystal that repeats the film's middle, on a Γ-centred mesh and without spin–orbit coupling. Each other method's edges are those, moved by its difference from r²SCAN+rVV10 in the bulk. r²SCAN+rVV10, PBEsol, LDA and RPBE, whose gaps are too small, are each self-consistent in the whole stack, as is TASK, whose gap is wider. The values with HSE06's edges keep r²SCAN+rVV10's potential and Fermi level in the stack. The polarisation is the Berry phase of the crystal that repeats the middle, and the displacement field adds the electrons' response to the film's field, by PBEsol's optical permittivity. A layer's offset is null where it lacks a fifth or more of the bulk's anions. A contact is a pair within 1.2 times the sum of its covalent radii, and isn't a bond where anions lie between two metals.", "known_errors": "These ideal interfaces miss our marks against measured ones, which are rough, oxidised and full of defects. Our 52 barriers with HSE06's edges are a mean of 0.6 eV (28%) off, counting three that we couldn't calculate as wholly wrong, and their changes between electrodes 0.47 eV (94%), with 71% of signs right. In GaN the Fermi level always came out too near the valence band, by up to 1.2 eV. In our own tests, HSE06 in the whole stack differed from its edges alone by a mean of 0.15 eV, and by up to 0.7 (25%). An electrode twice as thick moved two stacks' barriers by up to 0.07 eV (3%), and Quantum ESPRESSO matched VASP's PBEsol barriers to a mean of 0.01 eV (under 1%). The barriers' changes on switching also miss our mark. Eight are a mean of 0.7 eV (130%) from measured ones, which is worse than guessing no change. SrRuO₃'s screening length on BaTiO₃ is 2.1 and 3.4 times two measured ones. An electrode twice as thick moved two stacks' changes by 0.05 eV (14 and 10%). Faces of nearly the same energy can have very different barriers, and the search can miss a lower one. Between HfO₂, Hf₀.₅Zr₀.₅O₂ and ZrO₂ on one electrode, beyond the usual shift between those films, 30% of the barriers differed by over 0.25 eV (14% of their mean), and the worst by 2.5 eV, which can reverse the change on switching. So such a difference may come from the face that was found, and not from the film or electrode.", "numerical_checks": "The relaxation took 24 DFT points, and left a largest force of 0.051 eV/Å. A single point with spin ended with no moment over 0.05 µB. A finer k-mesh moves PBEsol's barriers by up to 0.006 eV (0.2% of its gap), and the voltage across the film from -0.251 to -0.256 V (by 2%).", "doubts": ["Some of these results are doubtful; see the notes after them."], "the_film's_bulk": {"lattice": "stress-free", "atoms_in_its_cell": 12, "that_cell's_r²SCAN+rVV10_edges_A": [5.269, 5.059, 5.081], "angles_deg": [90.0, 90.0, 90.0], "gaps_eV": {"r²SCAN+rVV10": 4.39, "PBEsol": 3.83, "LDA": 3.79, "RPBE": 3.93, "TASK": 5.1, "HSE06": 5.53}, "the_polar_phase's_r²SCAN+rVV10_polarisation_across_the_film_uC_per_cm2": 31.7, "its_PBEsol_optical_permittivity": 5.53}, "the_electrodes": {"crystal": "NiAs-type MoN", "face": "N-ended MoN(0001)", "r²SCAN+rVV10_bulk_a_b_c_A": [2.852, 2.852, 5.681], "principal_strains_to_fit_the_film_percent": [-2.5, -5.0], "atomic_planes": 7, "atoms_in_its_first_plane": {"N": 7}}, "on_switching": {"about": "The downward state is the upward one inverted. Each polarity has its own lowest interfaces, so these include any change in their bonding or registry, which a real electrode may not follow. The effective screening length is ε₀ times the barrier's change over the displacement field's, and is negative where that bonding outweighs the imperfect screening.", "either_electrode": {"electron_barrier_with_the_polarisation_pointing_away_less_towards_it_eV": {"r²SCAN+rVV10": 0.31, "PBEsol": 0.25, "LDA": 0.24, "RPBE": 0.26, "TASK": 0.34, "the_methods_agree_in_sign": "yes", "PBEsol_on_a_finer_k-mesh": 0.26}, "r²SCAN+rVV10_effective_screening_length_A": 0.056}}, "polarised_upwards": {"outcome": "It stays polar, with 82% of the bulk's polarisation across its middle, though at a face it became distorted.", "between_the_outermost_cation_planes_A": 14.81, "barriers_at_the_bottom_and_top_eV": {"HSE06's edges on r²SCAN+rVV10's line-up": {"for_electrons": [3.36, 3.05], "for_holes": [2.19, 2.5]}, "r²SCAN+rVV10": {"for_electrons": [2.95, 2.64], "for_holes": [1.46, 1.78]}, "PBEsol": {"for_electrons": [2.51, 2.25], "for_holes": [1.34, 1.59]}, "LDA": {"for_electrons": [2.49, 2.24], "for_holes": [1.32, 1.57]}, "RPBE": {"for_electrons": [2.57, 2.31], "for_holes": [1.38, 1.64]}, "TASK": {"for_electrons": [3.44, 3.1], "for_holes": [1.68, 2.02]}, "PBEsol_on_a_finer_k-mesh": {"for_electrons": [2.51, 2.26], "for_holes": [1.34, 1.59]}}, "upward_field_in_the_film_MV_per_cm": {"r²SCAN+rVV10": -2.1, "PBEsol": -1.7, "LDA": -1.7, "RPBE": -1.7, "TASK": -2.3}, "r²SCAN+rVV10_in_the_middle": {"upward_polarisation_of_its_structure_at_no_field_uC_per_cm2": 25.8, "upward_displacement_field_uC_per_cm2": 24.8, "strain_across_the_film_percent": 0.1}, "r²SCAN+rVV10_cation_planes_from_the_bottom": {"height_A": [0.0, 2.96, 5.93, 8.9, 11.87, 14.81], "cations'_offset_above_their_layer's_anions_A": [0.05, 0.13, 0.14, 0.14, 0.15, 0.24], "that_offset_in_the_bulk_A": [0.17, 0.17, 0.17, 0.17, 0.17, 0.17], "states_at_the_Fermi_level_per_eV_and_cation": [0.011, 0.00083, 5.1e-05, 1.1e-05, 0.00014, 0.0032], "nearest_phase_of_each_layer": ["distorted", "polar upwards", "polar upwards", "polar upwards", "polar upwards", "polar upwards, but distorted"], "cations'_mean_Bader_charge_e": [2.67, 2.69, 2.69, 2.68, 2.68, 2.65]}, "r²SCAN+rVV10_interfaces": {"bottom": {"outermost_cations_to_the_electrode's_first_plane_A": 2.48, "that_plane's_buckling_A": 0.15, "outermost_non-metals'_heights_beyond_those_cations_A": {"O": [0.23, 0.37, 1.1, 1.18]}, "contacts_from_the_film_to_the_electrode": [{"pair": "O–N", "per_nm2": 4.4, "shortest_and_mean_A": [1.32, 1.34]}, {"pair": "Zr–N", "per_nm2": 6.6, "shortest_and_mean_A": [2.44, 2.5]}, {"pair": "Zr–Mo", "per_nm2": 6.6, "shortest_and_mean_A": [3.62, 3.78]}], "Bader_charge_of_the_electrode's_nearer_half_e_per_nm2": -1.85, "outermost_non-metals'_mean_Bader_charges_e": {"O": -1.05}, "search": "PET-MAD relaxed 192 structures, and DFT tried 2. In J/m² over the chosen one they had 0.24, 0.00 in r²SCAN+rVV10, roughly, and -0.16, 0.00 on PET-MAD."}, "top": {"outermost_cations_to_the_electrode's_first_plane_A": 2.18, "that_plane's_buckling_A": 0.16, "outermost_non-metals'_heights_beyond_those_cations_A": {"O": [-0.28, 0.11, 0.89, 0.92]}, "contacts_from_the_film_to_the_electrode": [{"pair": "O–N", "per_nm2": 4.4, "shortest_and_mean_A": [1.35, 1.36]}, {"pair": "Zr–N", "per_nm2": 13.1, "shortest_and_mean_A": [2.29, 2.48]}, {"pair": "Zr–Mo", "per_nm2": 15.3, "shortest_and_mean_A": [3.41, 3.72]}], "Bader_charge_of_the_electrode's_nearer_half_e_per_nm2": -3.34, "outermost_non-metals'_mean_Bader_charges_e": {"O": -1.07}, "search": "Of 192 structures relaxed on PET-MAD, no other was distinct and low enough to try in DFT."}}, "r²SCAN+rVV10_structure": {"formula": "O48Zr24N28Mo21", "cell_A": [[-3.504, 6.256, 0.0], [-7.305, 0.0, 0.0], [3.214, -2.253, 27.861]], "only_these_atoms_are_printed": "those from 0.7 Å inside the outermost cations' planes to 3.7 Å outside", "atoms_x_y_z_A": "Mo -5.19 0.97 -3.69; N -3.01 3.33 -2.56; N -5.07 5.14 -2.53; N -7.73 4.26 -2.50; N -1.02 1.57 -2.46; N -9.79 6.01 -2.45; N -5.68 2.51 -2.44; N -3.63 0.64 -2.41; O -7.76 4.32 -1.18; O -1.09 1.56 -1.10; O -3.45 4.20 -0.37; O -5.66 1.17 -0.23; Zr -3.49 6.15 -0.18; Zr -3.84 0.03 -0.06; Zr -5.26 3.17 0.01; O -5.62 5.30 0.06; Zr -9.06 3.22 0.23; O -3.36 1.92 0.53; O -5.08 5.39 14.19; O -8.67 3.49 14.54; Zr -6.82 4.33 14.75; Zr -3.18 4.32 14.76; Zr -4.99 1.28 14.83; Zr -0.96 1.26 14.92; O -6.62 0.07 14.92; O -2.97 1.61 15.71; O -4.98 3.39 15.74; N -7.03 5.24 16.93; N -7.60 2.53 16.94; N -9.73 4.34 16.97; N -4.44 6.17 16.98; N -5.52 0.84 17.01; N -2.95 1.66 17.07; N -4.99 3.45 17.09; Mo -8.12 4.06 18.22; Mo -10.15 5.86 18.25; Mo -5.49 4.98 18.29; Mo -1.37 1.38 18.30; Mo -4.03 0.46 18.31; Mo -6.08 2.27 18.32; Mo -3.42 3.18 18.34"}}, "notes_on_the_results": {"doubts": ["In this stack, the bottom electrode's plane 1, counted from the film, slid over the next by 1.6 Å, out of its crystal's stacking.", "In this stack, the top electrode's plane 1, counted from the film, slid over the next by 1.6 Å, out of its crystal's stacking."]}, "run_times": ["r²SCAN+rVV10 relaxation of the film's bulk crystal in VASP (12 atoms): 715 s on 32 vCPUs (AMD EPYC).", "r²SCAN+rVV10, PBEsol, LDA, RPBE, TASK band edges of the film's bulk crystal in VASP (12 atoms): 106 s on 32 vCPUs (AMD EPYC).", "HSE06 band edges of the film's bulk crystal in VASP (12 atoms): 2,530 s on 32 vCPUs (AMD EPYC).", "r²SCAN+rVV10 Berry phases and PBEsol optical permittivity of the film's bulk crystal in VASP (12 atoms): 964 s on 32 vCPUs (AMD EPYC).", "r²SCAN+rVV10 relaxation of an electrode's bulk crystal in VASP (4 atoms): 337 s on 16 vCPUs (Intel Xeon).", "search for an interface's structure with the learned potential PET-MAD, 2 runs (85 atoms): 574 to 644 s each on 32 vCPUs (AMD EPYC).", "first relaxation of a capacitor with the learned potential PET-MAD, 3 runs (97 to 121 atoms): 24 to 57 s each on 8 vCPUs (AMD EPYC, Intel Xeon).", "r²SCAN+rVV10 relaxation of a capacitor in VASP, with steps from PET-MAD, 5 runs (97 to 121 atoms): 1,364 to 3,971 s each on 32 vCPUs (AMD EPYC, Intel Xeon).", "r²SCAN+rVV10 single point of a capacitor in VASP, with Bader charges by critic2 (121 atoms): 1,247 s on 32 vCPUs (AMD EPYC).", "PBEsol, LDA, RPBE single points of a capacitor in VASP (121 atoms): 972 s on 32 vCPUs (AMD EPYC).", "PBEsol single point of a capacitor in VASP (121 atoms): 644 s on 32 vCPUs (Intel Xeon).", "r²SCAN+rVV10 single point of a capacitor with spin in VASP (121 atoms): 1,950 s on 32 vCPUs (Intel Xeon).", "TASK single point of a capacitor in VASP (121 atoms): 894 s on 32 vCPUs (Intel Xeon).", "r²SCAN+rVV10 band edges and Berry phase of a crystal that repeats the film's middle in VASP (12 atoms): 100 s on 32 vCPUs (Intel Xeon)."]}